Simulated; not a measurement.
{"formula": "La2RhIr", "space_group": "Amm2", "property": "relaxed structure and formation energy", "method": {"name": "r²SCAN", "program": "our DFT code", "known_error": "On alloys and other crystals with few anions or none in our tests, it missed measured formation enthalpies by 0.05 eV per atom and volumes by 1.5% on average. Its competing phases and elements may have used any of our builds. Put on one zero, their energies agreed within 0.13 meV per atom in nine of ten, but about one magnetic run in fifty ended in another state."}, "notes": ["A learned potential took the relaxation's first steps, and DFT finished it. No distortion of lower symmetry was looked for, except any that an order of spins or orbitals brings, so the crystal may be unstable against one.", "The values with spin–orbit coupling rest on a further run, with no atom moved. All the others leave it out. In our tests on six compounds, our DFT code and VASP differed by 0.01 eV per atom on average in the coupling's effect on the formation energy.", "The hull is built from a list of measured and predicted phases of these elements, in the same method. Most of those were relaxed by a learned potential and then loosely by DFT, which in a few left the potential's cell as it was.", "In our tests the cohesive energies of 22 transition metals missed by 0.4 eV per atom on average, and a compound carries its elements' errors in proportion.", "The states at the Fermi level are averaged over about 0.1 eV.", "A label such as La1 counts that element's sites, in the structure's order.", "The formation energy is relative to double hcp La, fcc Rh and fcc Ir."], "caution": "Some of these results are doubtful; see the notes after them.", "structure": {"cell": {"a": 4.173, "b": 4.007, "c": 11.369}, "sites": [["La", "2a", 0, 0, 0], ["La", "2b", 0.5, 0, 0.2799], ["Rh", "2a", 0, 0, 0.7267], ["Ir", "2b", 0.5, 0, 0.5552]], "relaxed_in": "r²SCAN", "before_relaxation": {"source": "a calculated one from the Alexandria database", "space_group": "Amm2", "cell": {"a": 4.229, "b": 4.008, "c": 11.339}, "sites": [["La", "2a", 0, 0, 0], ["La", "2b", 0.5, 0, 0.2789], ["Rh", "2a", 0, 0, 0.7272], ["Ir", "2b", 0.5, 0, 0.5537]]}}, "values": {"formation_energy_eV_per_atom": -0.758, "energy_above_hull_meV_per_atom": 48, "cohesive_energy_eV_per_atom": 5.86, "band_gap_eV": 0.0, "states_at_fermi_level_per_eV_per_atom": 0.26, "unenhanced_sommerfeld_coefficient_mJ_per_K2_per_mol_of_atoms": 0.62, "density_g_per_cm3": 10.01, "volume_Å3_per_atom": 23.76, "magnetic_order": "none", "formation_energy_with_spin_orbit_eV_per_atom": -0.737, "band_gap_with_spin_orbit_eV": 0.0, "states_at_fermi_level_with_spin_orbit_per_eV_per_atom": 0.27, "dimensions_of_bonding": 3, "is_polar": true, "nearest_neighbours_Å": {"Rh–Ir": 2.86, "La–Ir": 2.96, "La–Rh": 2.96}, "neighbours": {"La1": "4 Ir at 2.96 Å, 3 Rh (1 at 3.11 and 2 at 3.26 Å) and 8 La (2 at 3.81, 4 at 3.82 and 2 at 4.01 Å)", "La2": "4 Rh at 2.96 Å, 3 Ir (1 at 3.13 and 2 at 3.25 Å) and 8 La (2 at 3.81, 4 at 3.82 and 2 at 4.01 Å)", "Rh": "2 Ir at 2.86 Å and 7 La (4 at 2.96, 1 at 3.11 and 2 at 3.26 Å)", "Ir": "2 Rh at 2.86 Å and 7 La (4 at 2.96, 1 at 3.13 and 2 at 3.25 Å)"}, "lowest_mixture_of_other_formulas": [{"formula": "LaIr", "space_group": "P6_3/mmc", "share_of_atoms": 0.5, "formation_energy_eV_per_atom": -0.8, "structure_is_from": "Alexandria"}, {"formula": "LaRh", "space_group": "P6_3/mmc", "share_of_atoms": 0.5, "formation_energy_eV_per_atom": -0.812, "structure_is_from": "Alexandria"}], "energy_above_that_mixture_meV_per_atom": 48}, "notes_on_the_results": {"notes": ["Another structure of this formula, one from Alexandria in space group P2_1/m, lies 6 meV per atom below the crystal. That structure has a formation energy of −0.764 eV per atom and 23.7 Å³ per atom, and is listed with 8 atoms in its primitive cell. On its own mesh of k-points, that structure's gap is zero in r²SCAN.", "No lower state came from starting with parallel or opposed spins.", "It has no gap, as the valence and conduction bands overlap, by at least 0.44 eV.", "With spin–orbit coupling it has no gap, as the valence and conduction bands overlap by at least 0.53 eV. Without it there is none, as they overlap by at least 0.44 eV. The two overlaps come from different k-points, so a change in them needn't all be the coupling's."]}, "run_times": {"relaxation_and_ground_state": ["The learned potential PET-MAD, first guess at the structure, which DFT may not use (4 atoms): 12 s on 4 vCPUs (AMD EPYC).", "Our DFT code, r²SCAN single point, 11 runs: from 9 s (4 atoms, 324 k-points, light settings) to 35 s (8 atoms, 210 k-points, spin-polarised, light settings) on 4 vCPUs (AMD EPYC), summing to 2.9 min.", "Our DFT code, r²SCAN single point, 2 runs (8 atoms, spin-polarised, light settings): 15 s (200 k-points) and 16 s (270 k-points) on 16 vCPUs (AMD EPYC).", "Our DFT code, r²SCAN relaxation (4 atoms, 400 k-points, 7 steps): 27 s on 4 vCPUs (AMD EPYC).", "Our DFT code, r²SCAN relaxation (4 atoms, 2,160 k-points, 6 steps): 76 s on 16 vCPUs (AMD EPYC).", "Our DFT code, r²SCAN single point with band energies, 3 runs (4 atoms, 480 k-points): from 14 s (bands at 33 k-points) to 26 s (bands at 358 k-points) on 4 vCPUs (AMD EPYC), summing to 55 s.", "Our DFT code, r²SCAN single point with band energies (4 atoms, 480 k-points, bands at 1,215 k-points): 20 s on 16 vCPUs (AMD EPYC).", "Our DFT code, r²SCAN single point with density of states (4 atoms, 1,500 k-points): 39 s on 4 vCPUs (AMD EPYC).", "Our DFT code, r²SCAN+SOC single point with density of states (4 atoms, 1,500 k-points): 30 s on 16 vCPUs (AMD EPYC).", "Our DFT code, r²SCAN+SOC single point with band energies (4 atoms, 1,500 k-points, bands at 14 k-points): 25 s on 16 vCPUs (AMD EPYC).", "Together these used 69 vCPU-minutes."]}}